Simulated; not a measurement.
{"formula": "Zn0.25Cu0.75WO4", "space_group": "P2/c", "property": "random alloy", "of": {"alloy": "Zn1-xCuxWO4", "x": 0.75}, "method": {"name": "r²SCAN on a special quasirandom cell of 96 atoms, at 0 K and without the entropy of mixing; the gap is HSE06's without spin–orbit coupling, from that cell's highest filled level to its lowest empty one", "program": "The DFT code, and icet 4.0 for the arrangement", "known_error": "In our tests on nine magnetic oxides of copper, HSE06's gap was always wider than the measured one, by 1.4 eV on average."}, "notes": ["The gap is that of one small arrangement, whose outermost levels may lie on a few atoms, so it can differ in a larger cell.", "In our tests two codes' mixing energies differed by up to 1.3 meV per atom, which here would be 0.04 eV in the interaction parameter.", "Without a U, r²SCAN's gap in a compound with moments on an open d shell can be several times too narrow, or missing.", "r²SCAN can choose the wrong magnetic order for an end member, or give one to a crystal that really has none.", "The cell holds only 4 Zn atoms, so it is a rough stand-in for a random alloy.", "The distances are means over each shared site's 6 nearest atoms in the structure that is given, and leave out any bond that the cell has formed since.", "The formation energy is relative to fcc Cu, hcp Zn, bcc W and O₂ molecules."], "caution": "Some of these results are doubtful; see the notes after them.", "structure": {"cell": {"a": 4.703, "b": 5.846, "c": 4.877, "beta": 92.38}, "sites": [[{"Zn": 0.25, "Cu": 0.75}, "2e", 0, 0.1659, 0.25], ["W", "2f", 0.5, 0.6752, 0.25], ["O", "4g", 0.2424, 0.1326, 0.5858], ["O", "4g", 0.2839, 0.3948, 0.0617]], "relaxed_in": "r²SCAN", "starting_structure": "one between the relaxed ZnWO4 and CuWO4, both begun in the structure of ZnWO4, which is a measured one from the Crystallography Open Database"}, "values": {"band_gap_eV": 3.34, "mixing_energy_meV_per_atom": 4.4, "interaction_parameter_eV_per_shared_site": 0.14, "formation_energy_eV_per_atom": -1.877, "net_spin_moment_μB_per_atom": 0.0, "mean_sizes_of_spin_moments_in_atomic_spheres_μB": {"Cu": 0.69}, "density_g_per_cm3": 7.79, "volume_Å3_per_atom": 11.08, "volume_above_vegards_law_percent": 0.6, "mean_lengths_of_the_given_structures_bonds_Å": {"Zn–O": 2.14, "Cu–O": 2.11}}, "ground_state": {"method": "r²SCAN", "program": "dft", "energy_above_hull_meV_per_atom": 8}, "notes_on_the_results": {"notes": ["The cell didn't keep the structure that is given, since the atoms of one kind of site moved 0.11 Å together and it was strained by 6%, so its values are those of a distorted form.", "Among measured and predicted phases the hull is of WO3 (Pbcn), CuO (C2/c) and ZnWO4 (P2/c), and lies 4 meV per atom below the end members in this structure, from which the mixing energy is taken.", "The cell's spins were started in the antiferromagnetic order that was found for CuWO4. No other start was tried, so a lower state may exist, and a real alloy's spins may be disordered. The mixing energy is taken from each end member's own lowest state, which for ZnWO4 has no moments.", "The search for the arrangement kept half of the Cu atoms on the sites of each direction of spin, as a random alloy has them on average.", "The structure is the supercell's average, in ZnWO4's symmetry, and the atoms lie up to 0.22 Å from its sites. A learned potential took the relaxation's first steps, and DFT finished it.", "Another structure of this formula, one from the Materials Project in space group P1, is level with the crystal, and has nearly the same volume."]}, "run_times": {"this_property": ["r²SCAN single point, 10 runs (12 atoms): from 5 s (48 k-points) to 17 s (90 k-points, spin-polarised, light settings) on 4 vCPUs, summing to 2.1 min.", "r²SCAN single point, 20 runs (spin-polarised): from 7 s (24 atoms, 45 k-points, light settings) to 7.4 min (96 atoms, 48 k-points) on 16 vCPUs, summing to 12 min.", "r²SCAN relaxation (12 atoms, 72 k-points, 6 steps): 8 s on 4 vCPUs (AMD EPYC 9R45).", "r²SCAN relaxation, 6 runs (spin-polarised): from 16 s (12 atoms, 144 k-points, 8 steps) to 3.6 min (96 atoms, 12 k-points, 5 steps) on 16 vCPUs, summing to 7.3 min.", "r²SCAN single point with band energies, 3 runs (12 atoms, 72 k-points): from 8 s (bands at 49 k-points) to 22 s (bands at 139 k-points) on 4 vCPUs (Intel Xeon), summing to 44 s.", "r²SCAN single point with band energies, 5 runs (spin-polarised): from 22 s (24 atoms, 144 k-points, bands at 15 k-points) to 11 min (96 atoms, 48 k-points, bands at 50 k-points) on 16 vCPUs, summing to 23 min.", "r²SCAN+SOC single point with band energies (12 atoms, 48 k-points, bands at 14 k-points): 15 s on 4 vCPUs (Intel Xeon Platinum 8488C).", "The learned potential PET-MAD, first guess at the structure, which DFT may not use (12 atoms): 12 s on 4 vCPUs (Intel Xeon).", "The learned potential PET-OMat, relaxations of the shaken end members, with the choice of their supercell (96 atoms): 49 s on 4 vCPUs (AMD EPYC).", "icet and the learned potential PET-OMat, search for a special quasirandom structure, and its relaxation to start DFT from, 2 runs (96 atoms): 46 to 95 s each on 4 vCPUs.", "r²SCAN relaxation, unconverged (96 atoms, 12 k-points, spin-polarised, 6 steps): 4.6 min on 16 vCPUs (Intel Xeon).", "HSE06 single point with band energies (96 atoms, 4 k-points, bands at 2 k-points, spin-polarised): 6.1 min on 32 vCPUs (Intel Xeon).", "Together these used 16 vCPU-hours.", "Of these, the runs added for a random alloy's supercell (methods run: r²SCAN, a learned potential, HSE06) used 16 vCPU-hours.", "A calculation may also rest on runs that weren't added for it.", "Its runs, timed or not, include those on its pure end members."]}}